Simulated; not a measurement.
{"material": "VB₂ on AlGaN₂(0001)", "family": "contacts to nitride semiconductors", "design": {"semiconductor": "AlGaN2", "face": "(0001)", "contact": "VB2"}, "name": "VB₂ on AlGaN₂(0001)", "semiconductor": "AlGaN2", "semiconductor_face": "(0001)", "contact": "VB2", "contact_structure": "relaxed from COD 2107290", "contact_space_group": "P6/mmm", "spin": "none, so any magnetic order is left out", "terminating_element": null, "segregated_element": null, "method": "Periodic cells of alternating semiconductor and contact, each with two interfaces and its own orientation of the contact, which takes the strain. The learned potential PET-MAD chose each cell's endings and arrangement. Our DFT code then relaxed all but the semiconductor's middle in r²SCAN (PAW, 480 eV). A barrier joins r²SCAN's Fermi level to the bulk's HSE06 band edges through the electrostatic potential in that middle, with spin–orbit coupling in the valence edge. It is the named face's, and the interface energy is the mean of that face's and the opposite one's. The interface energy is against the bulk semiconductor and the strained contact, whose strain energy is the learned potential's, at the chemical potentials given, which are in the middle of any range that is left free, and against the pure element for any added atoms. That with no reservoir has each cell at the potentials that favour it least, of those that the two crystals allow with the difference between the two mixed elements held as given. A relaxation has settled once its forces are under 0.12 eV/Å and the next step promises under 0.03 eV, or once they are under 0.35 eV/Å and two steps have gained under 0.03 eV.", "check_against_measurements": {"summary": "This method failed its comparison with measurements on such contacts. Against published electron barriers of 13 contacts on GaN and AlN, it was 1.16 eV off (root mean square), though studies of n-type and p-type layers differ by more than that among themselves. Within one study, the difference between two contacts was 1.00 eV off, which is worse than the 0.42 eV of predicting none. AlGaN₂, BN, most compounds and interface energies are unchecked. That comparison came before the search was made to favour stoichiometric faces, and a rerun of most of its cases was still worse than predicting none. The calculated gaps of GaN and AlN are 3.15 and 5.61 eV, against a measured 3.43 (Liu et al., MRS Proceedings) and 6.02 (Physical Review B 82, 075208, 2010). So these values are this method's, and aren't known to be a real contact's.", "properties": {}}, "notes": ["across this face the ordered alloy is a stack of pure planes, and each face is tried with only three of its four endings, so which parent compound's layer the contact meets, and a surplus of up to a plane, needn't be a preference", "on this polar face the barrier is rough, as the potential's slope in the semiconductor's middle is followed in a straight line to the face", "every interface is clean and at 0 K; the search lets the outer 3 to 4 Å of each crystal mix, which for a reactive metal can take up most or all of the contact, as that may be only 11 Å thick", "the search is short and can miss the lowest arrangement, and the barriers have no image lowering or band bending", "the k-mesh is shifted to leave out the zone's centre, so states at a band's very edge aren't sampled; a negative barrier means that the Fermi level lies in the band, and its size is rough", "VASP supplied the band edges' small steps from the k-mesh to the true extrema, and the spin–orbit shift", "the two mixed elements' chemical potentials differ as the energies of formation of AlN and GaN do, or as nearly as the contact allows", "in choosing the cells, any more or less N than a stoichiometric face has was priced at whichever end of the semiconductor's range of chemical potentials favours it least", "AlGaN₂ is an ordered crystal, which stands for the alloy with equal parts", "the search could add or remove outer atoms, so the element that meets the contact needn't be the one that usually ends this face"], "electron_barrier_eV": 2.1, "hole_barrier_eV": 2.09, "hse06_band_gap_eV": 4.18, "interface_energy_J_per_m2": 2.24, "interface_energy_with_no_reservoir_J_per_m2": 2.3, "values_are": "means over the cells", "cells_without_a_result": 0, "barrier_standard_error_eV": 0.19, "barrier_standard_error_is": "from the 0.27 eV by which such a contact's cells usually scatter", "chemical_potentials_against_the_elements_eV": {"Al": -2.6, "Ga": -0.65, "N": -0.65, "V": -1.16, "B": -0.58}, "cells": [{"contact_face": "(10-11)", "contact_strains_percent": [-1.1, -2.5], "area_angstrom2": 68.5, "formula": "Al32B83Ga40N72V42", "electron_barrier_eV": 2.07, "hole_barrier_eV": 2.11, "interface_energy_J_per_m2": 2.24, "rough_electron_barrier_at_the_opposite_face_eV": 1.4, "k_mesh": [4, 4, 1], "largest_force_eV_per_angstrom": 0.026, "relaxation_settled": true, "thickest_mixed_layer_angstrom": 0.0, "contact_atoms": 125, "contact_atoms_over_3.6_angstrom_from_the_semiconductors": 90, "structure_from_the_learned_potential": {"lattice_angstrom": [[-1.573, 8.172, 0.0], [-7.864, -2.724, 0.0], [-2.607, 1.766, 37.434]], "species": ["B", "B", "B", "B", "B", "B", "V", "V", "V", "V", "V", "V", "B", "B", "B", "B", "B", "B", "B", "B", "B", "B", "B", "B", "V", "V", "V", "V", "V", "V", "B", "B", "B", "B", "B", "N", "N", "N", "N", "N", "N", "N", "N", "Ga", "Ga", "Ga", "Ga", "Ga", "Ga", "Ga", "Ga", "N", "N", "N", "N", "N", "N", "N", "N", "Al", "Al", "Al", "Al", "Al", "Al", "Al", "Al", "N", "N", "N", "N", "N", "N", "N", "N", "Ga", "Ga", "Ga", "Ga", "Ga", "Ga", "Ga", "Ga", "N", "N", "N", "N", "N", "N", "N", "N", "Al", "Al", "Al", "Al", "Al", "Al", "Al", "Al", "N", "N", "N", "N", "N", "N", "N", "N", "Ga", "Ga", "Ga", "Ga", "Ga", "Ga", "Ga", "Ga", "N", "N", "N", "N", "N", "N", "N", "N", "Al", "Al", "Al", "Al", "Al", "Al", "Al", "Al", "N", "N", "N", "N", "N", "N", "N", "N", "Ga", "Ga", "Ga", "Ga", "Ga", "Ga", "Ga", "Ga", "N", "N", "N", "N", "N", "N", "N", "N", "Al", "Al", "Al", "Al", "Al", "Al", "Al", "Al", "N", "N", "N", "N", "N", "N", "N", "N", "Ga", "Ga", "Ga", "Ga", "Ga", "Ga", "Ga", "Ga", "B", "B", "B", "B", "B", "B", "V", "V", "V", "B", "V", "V", "V", "B", "B", "B", "B", "B", "B", "B", "B", "B", "B", "B", "V", "V", "V", "V", "V", "V", "B", "B", "B", "B", "B", "B", "B", "B", "B", "B", "B", "B", "V", "V", "V", "V", "V", "V", "B", "B", "B", "B", "B", "B", "B", "B", "B", "B", "B", "B", "V", "V", "V", "V", "V", "V", "B", "B", "B", "B", "B", "B", "B", "B", "B", "B", "B", "B", "V", "V", "V", "V", "V", "V", "B", "B", "B", "B", "B", "B"], "cartesian_positions_angstrom": [[-6.982, 3.295, -14.885], [-5.151, 1.015, -14.876], [-4.882, 6.909, -14.857], [-8.819, 5.58, -14.857], [-1.22, 2.402, -14.857], [-3.046, 4.647, -14.832], [-8.704, 1.869, -14.556], [-2.938, 0.965, -14.552], [-6.884, -0.401, -14.545], [-6.608, 5.489, -14.545], [-4.768, 3.221, -14.534], [-2.674, 6.867, -14.503], [-6.498, 1.807, -14.19], [-4.675, -0.49, -14.183], [-8.326, 4.106, -14.186], [-0.717, 0.932, -14.164], [-2.552, 3.159, -14.124], [-4.377, 5.42, -14.117], [-1.319, 6.116, -12.92], [-1.571, 0.22, -12.918], [-7.342, 1.12, -12.821], [-5.5, -1.211, -12.784], [-3.386, 2.416, -12.757], [-5.209, 4.7, -12.745], [-5.121, 1.03, -12.724], [-6.966, 3.341, -12.716], [-4.862, 6.977, -12.704], [-8.818, 5.63, -12.597], [-2.958, 4.692, -12.581], [-1.195, 2.469, -12.536], [-2.881, 0.835, -12.087], [-8.543, 2.116, -12.015], [-4.702, 3.192, -11.987], [-6.743, -0.286, -11.985], [-6.479, 5.535, -11.938], [-3.144, 0.058, -10.7], [-7.878, 2.672, -10.649], [-3.169, 5.4, -10.589], [-9.361, 5.431, -10.579], [-6.303, 0.016, -10.524], [-4.765, 2.784, -10.486], [-1.524, 2.663, -10.447], [-6.331, 5.486, -10.409], [-3.086, 7.249, -10.002], [-1.631, 4.482, -9.846], [-4.725, -0.854, -9.849], [-6.337, 1.824, -9.845], [-7.899, 4.497, -9.842], [-3.142, 1.88, -9.836], [-7.866, -0.982, -9.801], [-4.723, 4.61, -9.797], [-3.15, 7.268, -7.993], [-6.299, 1.817, -7.914], [-4.707, -0.886, -7.918], [-3.157, 1.816, -7.907], [-1.57, 4.541, -7.906], [-7.862, 4.512, -7.901], [-4.721, 4.549, -7.871], [-7.845, -0.924, -7.867], [-3.144, 5.467, -7.322], [-1.58, 8.15, -7.32], [-3.129, -0.001, -7.325], [-1.566, 2.719, -7.311], [-6.299, 5.453, -7.312], [-4.725, 2.729, -7.302], [-6.287, 0.002, -7.298], [-7.869, 2.715, -7.293], [-6.288, 0.003, -5.427], [-7.864, 2.72, -5.423], [-3.139, -0.002, -5.444], [-4.721, 2.724, -5.429], [-6.298, 5.454, -5.435], [-0.005, -0.008, -5.439], [-1.575, 2.724, -5.434], [-3.144, 5.456, -5.441], [-7.864, -0.912, -4.755], [-1.578, 4.54, -4.75], [-4.714, -0.904, -4.75], [-6.291, 1.816, -4.743], [-7.866, 4.541, -4.75], [-3.146, 7.264, -4.747], [-3.146, 1.815, -4.752], [-4.719, 4.546, -4.756], [-7.864, -0.908, -2.798], [-1.573, 4.54, -2.798], [-4.718, -0.908, -2.798], [-6.291, 1.816, -2.798], [-7.864, 4.54, -2.798], [-3.145, 7.264, -2.798], [-3.145, 1.816, -2.798], [-4.718, 4.54, -2.798], [-6.291, 0.0, -2.226], [-7.864, 2.724, -2.226], [-3.145, 0.0, -2.226], [-4.718, 2.724, -2.226], [-6.291, 5.448, -2.226], [0.0, 0.0, -2.226], [-1.573, 2.724, -2.226], [-3.145, 5.448, -2.226], [-6.291, 0.0, -0.334], [-7.864, 2.724, -0.334], [-3.145, 0.0, -0.334], [-4.718, 2.724, -0.334], [-6.291, 5.448, -0.334], [0.0, 0.0, -0.334], [-1.573, 2.724, -0.334], [-3.145, 5.448, -0.334], [-7.864, -0.908, 0.334], [-1.573, 4.54, 0.334], [-4.718, -0.908, 0.334], [-6.291, 1.816, 0.334], [-7.864, 4.54, 0.334], [-3.145, 7.264, 0.334], [-3.145, 1.816, 0.334], [-4.718, 4.54, 0.334], [-7.864, -0.908, 2.3], [-1.573, 4.54, 2.3], [-4.718, -0.908, 2.3], [-6.291, 1.816, 2.3], [-7.864, 4.54, 2.3], [-3.145, 7.264, 2.3], [-3.145, 1.816, 2.3], [-4.718, 4.54, 2.3], [-6.291, 0.0, 2.872], [-7.864, 2.724, 2.872], [-3.145, 0.0, 2.872], [-4.718, 2.724, 2.872], [-6.291, 5.448, 2.872], [0.0, 0.0, 2.872], [-1.573, 2.724, 2.872], [-3.145, 5.448, 2.872], [-6.292, 0.004, 4.77], [-7.863, 2.725, 4.768], [-3.147, 0.001, 4.771], [-4.721, 2.727, 4.771], [-6.295, 5.453, 4.77], [0.0, -0.001, 4.769], [-1.574, 2.723, 4.77], [-3.147, 5.448, 4.77], [-7.862, -0.909, 5.424], [-1.571, 4.54, 5.422], [-4.721, -0.903, 5.429], [-6.293, 1.819, 5.43], [-7.864, 4.54, 5.428], [-3.145, 7.265, 5.424], [-3.148, 1.818, 5.425], [-4.723, 4.544, 5.425], [-7.857, -0.914, 7.391], [-1.568, 4.533, 7.39], [-7.862, 4.54, 7.399], [-6.294, 1.824, 7.404], [-3.145, 7.261, 7.397], [-4.721, -0.897, 7.403], [-4.724, 4.548, 7.398], [-3.149, 1.819, 7.4], [-1.564, 2.716, 7.944], [-3.139, 5.439, 7.941], [-3.143, 0.001, 7.952], [-4.722, 2.735, 7.956], [-9.434, 5.444, 7.958], [-7.87, 2.727, 7.967], [-6.299, 5.461, 7.961], [-6.299, 0.01, 7.966], [-1.561, 2.692, 9.847], [-3.135, 5.419, 9.848], [-9.441, 5.428, 9.864], [-7.89, 2.726, 9.876], [-3.133, 0.007, 9.874], [-6.32, 0.03, 9.872], [-6.315, 5.495, 9.87], [-4.723, 2.764, 9.875], [-3.145, 1.841, 10.506], [-3.134, 7.228, 10.526], [-4.743, 4.599, 10.534], [-1.577, 4.486, 10.562], [-4.744, -0.851, 10.552], [-6.307, 1.85, 10.556], [-7.87, 4.543, 10.565], [-7.863, -0.936, 10.569], [-0.674, 1.067, 12.707], [-2.524, 3.339, 12.703], [-4.651, -0.339, 12.708], [-4.389, 5.581, 12.699], [-6.464, 1.942, 12.717], [-8.28, 4.23, 12.721], [-2.453, -0.406, 13.156], [-4.287, 1.87, 13.16], [-2.19, 5.505, 13.165], [-2.09, 1.792, 13.172], [-8.222, 0.51, 13.18], [-6.118, 4.146, 13.179], [-6.384, -1.76, 13.188], [-3.914, 4.067, 13.226], [-1.823, 7.699, 13.221], [-7.841, 2.71, 13.28], [-5.745, 6.337, 13.289], [-6.007, 0.438, 13.3], [-2.886, 1.131, 14.659], [-2.629, 7.034, 14.67], [-4.722, 3.395, 14.677], [-8.662, 2.036, 14.689], [-6.563, 5.66, 14.698], [-6.828, -0.239, 14.7], [-4.618, -0.309, 15.028], [-6.453, 1.965, 15.031], [-4.356, 5.594, 15.029], [-0.688, 1.06, 15.036], [-8.289, 4.238, 15.035], [-2.522, 3.328, 15.034], [-2.413, -0.368, 15.34], [-4.243, 1.897, 15.344], [-2.154, 5.535, 15.347], [-8.184, 0.539, 15.356], [-6.078, 4.166, 15.357], [-6.345, -1.733, 15.362], [-6.932, 3.463, 16.666], [-7.196, -2.439, 16.668], [-3.0, 4.826, 16.661], [-1.167, 2.555, 16.665], [-3.261, -1.075, 16.66], [-5.095, 1.194, 16.662], [-2.623, 7.038, 16.999], [-2.885, 1.134, 16.998], [-6.553, 5.674, 17.007], [-4.719, 3.403, 17.002], [-6.815, -0.227, 17.007], [-8.651, 2.044, 17.004], [-8.276, 4.248, 17.329], [-0.676, 1.071, 17.327], [-4.344, 5.611, 17.324], [-2.511, 3.34, 17.325], [-4.605, -0.292, 17.327], [-6.439, 1.978, 17.329], [-1.265, 6.266, 18.634], [-1.528, 0.365, 18.634], [-5.194, 4.905, 18.636], [-3.361, 2.634, 18.635], [-5.456, -0.997, 18.639], [-7.292, 1.272, 18.636], [-3.248, -1.059, 18.967], [-5.082, 1.209, 18.969], [-7.179, -2.421, 18.968], [-6.917, 3.48, 18.968], [-1.151, 2.573, 18.967], [-2.986, 4.842, 18.965], [-2.612, 7.05, 19.295], [-2.874, 1.146, 19.297], [-6.539, 5.688, 19.299], [-4.706, 3.417, 19.297], [-6.802, -0.215, 19.3], [-8.639, 2.054, 19.296], [-3.463, 6.347, 20.611], [-3.719, 0.442, 20.619], [-7.385, 4.984, 20.614], [-5.554, 2.711, 20.611], [-7.65, -0.917, 20.616], [-1.625, 4.076, 20.614], [-5.439, -0.984, 20.936], [-7.276, 1.287, 20.924], [-1.516, 0.381, 20.922], [-1.25, 6.283, 20.92], [-3.351, 2.649, 20.924], [-5.183, 4.918, 20.929], [-3.238, -1.047, 21.278], [-5.065, 1.221, 21.273], [-7.159, -2.407, 21.26], [-6.902, 3.494, 21.26], [-1.139, 2.586, 21.266], [-2.976, 4.857, 21.262]]}, "structure_relaxed_in_r2scan": {"lattice_angstrom": [[-1.573, 8.172, 0.0], [-7.864, -2.724, 0.0], [-2.598, 1.74, 37.497]], "species": ["B", "B", "B", "B", "B", "B", "V", "V", "V", "V", "V", "V", "B", "B", "B", "B", "B", "B", "B", "B", "B", "B", "B", "B", "V", "V", "V", "V", "V", "V", "B", "B", "B", "B", "B", "N", "N", "N", "N", "N", "N", "N", "N", "Ga", "Ga", "Ga", "Ga", "Ga", "Ga", "Ga", "Ga", "N", "N", "N", "N", "N", "N", "N", "N", "Al", "Al", "Al", "Al", "Al", "Al", "Al", "Al", "N", "N", "N", "N", "N", "N", "N", "N", "Ga", "Ga", "Ga", "Ga", "Ga", "Ga", "Ga", "Ga", "N", "N", "N", "N", "N", "N", "N", "N", "Al", "Al", "Al", "Al", "Al", "Al", "Al", "Al", "N", "N", "N", "N", "N", "N", "N", "N", "Ga", "Ga", "Ga", "Ga", "Ga", "Ga", "Ga", "Ga", "N", "N", "N", "N", "N", "N", "N", "N", "Al", "Al", "Al", "Al", "Al", "Al", "Al", "Al", "N", "N", "N", "N", "N", "N", "N", "N", "Ga", "Ga", "Ga", "Ga", "Ga", "Ga", "Ga", "Ga", "N", "N", "N", "N", "N", "N", "N", "N", "Al", "Al", "Al", "Al", "Al", "Al", "Al", "Al", "N", "N", "N", "N", "N", "N", "N", "N", "Ga", "Ga", "Ga", "Ga", "Ga", "Ga", "Ga", "Ga", "B", "B", "B", "B", "B", "B", "V", "V", "V", "B", "V", "V", "V", "B", "B", "B", "B", "B", "B", "B", "B", "B", "B", "B", "V", "V", "V", "V", "V", "V", "B", "B", "B", "B", "B", "B", "B", "B", "B", "B", "B", "B", "V", "V", "V", "V", "V", "V", "B", "B", "B", "B", "B", "B", "B", "B", "B", "B", "B", "B", "V", "V", "V", "V", "V", "V", "B", "B", "B", "B", "B", "B", "B", "B", "B", "B", "B", "B", "V", "V", "V", "V", "V", "V", "B", "B", "B", "B", "B", "B"], "cartesian_positions_angstrom": [[-6.978, 3.308, -14.935], [-5.154, 1.024, -14.954], [-4.882, 6.919, -14.919], [-8.808, 5.594, -14.898], [-1.218, 2.413, -14.906], [-3.048, 4.658, -14.883], [-8.706, 1.875, -14.628], [-2.934, 0.98, -14.632], [-6.886, -0.387, -14.619], [-6.601, 5.504, -14.622], [-4.762, 3.237, -14.62], [-2.672, 6.873, -14.509], [-6.491, 1.822, -14.236], [-4.673, -0.473, -14.242], [-8.311, 4.123, -14.21], [-0.708, 0.95, -14.197], [-2.558, 3.168, -14.169], [-4.379, 5.429, -14.149], [-1.297, 6.109, -12.947], [-1.583, 0.259, -12.951], [-7.327, 1.134, -12.846], [-5.485, -1.194, -12.816], [-3.376, 2.44, -12.771], [-5.194, 4.707, -12.756], [-5.104, 1.057, -12.812], [-6.937, 3.352, -12.754], [-4.881, 7.006, -12.768], [-8.802, 5.656, -12.619], [-2.95, 4.713, -12.604], [-1.187, 2.501, -12.578], [-2.904, 0.833, -12.116], [-8.509, 2.132, -12.023], [-4.73, 3.154, -11.998], [-6.697, -0.248, -11.986], [-6.455, 5.539, -11.948], [-3.138, 0.066, -10.681], [-7.888, 2.662, -10.621], [-3.153, 5.396, -10.569], [-9.36, 5.428, -10.573], [-6.323, -0.003, -10.49], [-4.759, 2.8, -10.468], [-1.518, 2.662, -10.419], [-6.335, 5.489, -10.407], [-3.089, 7.255, -10.014], [-1.618, 4.48, -9.84], [-4.721, -0.848, -9.866], [-6.328, 1.816, -9.868], [-7.896, 4.488, -9.862], [-3.143, 1.885, -9.84], [-7.868, -0.989, -9.799], [-4.726, 4.619, -9.806], [-3.148, 7.266, -7.975], [-6.299, 1.816, -7.908], [-4.71, -0.886, -7.908], [-3.159, 1.817, -7.89], [-1.573, 4.538, -7.879], [-7.864, 4.511, -7.891], [-4.723, 4.553, -7.861], [-7.848, -0.929, -7.842], [-3.145, 5.465, -7.326], [-1.577, 8.148, -7.322], [-3.131, -0.002, -7.332], [-1.568, 2.715, -7.312], [-6.303, 5.455, -7.321], [-4.729, 2.73, -7.311], [-6.287, 0.002, -7.306], [-7.866, 2.714, -7.3], [-6.286, 0.002, -5.419], [-7.862, 2.718, -5.415], [-3.139, -0.003, -5.436], [-4.721, 2.724, -5.422], [-6.299, 5.454, -5.428], [-0.004, -0.012, -5.427], [-1.575, 2.722, -5.421], [-3.145, 5.454, -5.431], [-7.863, -0.914, -4.764], [-1.577, 4.538, -4.757], [-4.714, -0.906, -4.758], [-6.29, 1.815, -4.75], [-7.865, 4.538, -4.757], [-3.146, 7.263, -4.753], [-3.147, 1.813, -4.76], [-4.72, 4.545, -4.764], [-7.864, -0.908, -2.798], [-1.573, 4.54, -2.798], [-4.718, -0.908, -2.798], [-6.291, 1.816, -2.798], [-7.864, 4.54, -2.798], [-3.145, 7.264, -2.798], [-3.145, 1.816, -2.798], [-4.718, 4.54, -2.798], [-6.291, 0.0, -2.226], [-7.864, 2.724, -2.226], [-3.145, 0.0, -2.226], [-4.718, 2.724, -2.226], [-6.291, 5.448, -2.226], [0.0, 0.0, -2.226], [-1.573, 2.724, -2.226], [-3.145, 5.448, -2.226], [-6.291, 0.0, -0.334], [-7.864, 2.724, -0.334], [-3.145, 0.0, -0.334], [-4.718, 2.724, -0.334], [-6.291, 5.448, -0.334], [0.0, 0.0, -0.334], [-1.573, 2.724, -0.334], [-3.145, 5.448, -0.334], [-7.864, -0.908, 0.334], [-1.573, 4.54, 0.334], [-4.718, -0.908, 0.334], [-6.291, 1.816, 0.334], [-7.864, 4.54, 0.334], [-3.145, 7.264, 0.334], [-3.145, 1.816, 0.334], [-4.718, 4.54, 0.334], [-7.864, -0.908, 2.3], [-1.573, 4.54, 2.3], [-4.718, -0.908, 2.3], [-6.291, 1.816, 2.3], [-7.864, 4.54, 2.3], [-3.145, 7.264, 2.3], [-3.145, 1.816, 2.3], [-4.718, 4.54, 2.3], [-6.291, 0.0, 2.872], [-7.864, 2.724, 2.872], [-3.145, 0.0, 2.872], [-4.718, 2.724, 2.872], [-6.291, 5.448, 2.872], [0.0, 0.0, 2.872], [-1.573, 2.724, 2.872], [-3.145, 5.448, 2.872], [-6.295, 0.003, 4.763], [-7.867, 2.726, 4.763], [-3.148, 0.002, 4.763], [-4.721, 2.728, 4.763], [-6.295, 5.452, 4.763], [-0.002, 0.001, 4.762], [-1.574, 2.724, 4.762], [-3.147, 5.449, 4.762], [-7.866, -0.908, 5.431], [-1.575, 4.539, 5.43], [-4.722, -0.902, 5.43], [-6.294, 1.82, 5.431], [-7.866, 4.541, 5.431], [-3.148, 7.264, 5.429], [-3.149, 1.82, 5.429], [-4.722, 4.546, 5.429], [-7.869, -0.911, 7.39], [-1.578, 4.534, 7.388], [-7.868, 4.542, 7.389], [-6.296, 1.824, 7.39], [-3.15, 7.262, 7.387], [-4.727, -0.894, 7.389], [-4.728, 4.555, 7.387], [-3.153, 1.823, 7.387], [-1.577, 2.718, 7.972], [-3.146, 5.446, 7.967], [-3.146, 0.006, 7.961], [-4.724, 2.74, 7.961], [-9.443, 5.443, 7.97], [-7.875, 2.724, 7.969], [-6.303, 5.464, 7.964], [-6.305, 0.01, 7.968], [-1.579, 2.693, 9.865], [-3.146, 5.43, 9.862], [-9.446, 5.425, 9.856], [-7.889, 2.719, 9.854], [-3.149, 0.015, 9.853], [-6.33, 0.024, 9.861], [-6.325, 5.497, 9.858], [-4.735, 2.773, 9.854], [-3.176, 1.835, 10.563], [-3.152, 7.248, 10.583], [-4.759, 4.592, 10.546], [-1.576, 4.502, 10.587], [-4.749, -0.855, 10.535], [-6.306, 1.845, 10.539], [-7.872, 4.532, 10.552], [-7.873, -0.941, 10.573], [-0.659, 1.056, 12.672], [-2.513, 3.322, 12.672], [-4.643, -0.35, 12.681], [-4.378, 5.563, 12.668], [-6.457, 1.928, 12.692], [-8.27, 4.216, 12.685], [-2.425, -0.424, 13.145], [-4.258, 1.851, 13.152], [-2.172, 5.487, 13.157], [-2.059, 1.787, 13.181], [-8.209, 0.498, 13.175], [-6.1, 4.132, 13.17], [-6.37, -1.77, 13.184], [-3.892, 4.056, 13.214], [-1.794, 7.694, 13.209], [-7.823, 2.699, 13.248], [-5.729, 6.326, 13.252], [-5.99, 0.427, 13.268], [-2.865, 1.123, 14.655], [-2.608, 7.029, 14.66], [-4.703, 3.386, 14.667], [-8.644, 2.031, 14.676], [-6.546, 5.653, 14.682], [-6.811, -0.246, 14.685], [-4.6, -0.316, 15.012], [-6.44, 1.958, 15.017], [-4.335, 5.586, 15.017], [-0.669, 1.057, 15.022], [-8.276, 4.233, 15.022], [-2.501, 3.323, 15.025], [-2.398, -0.378, 15.32], [-4.229, 1.888, 15.322], [-2.14, 5.527, 15.329], [-8.17, 0.531, 15.337], [-6.065, 4.157, 15.331], [-6.331, -1.743, 15.34], [-6.92, 3.453, 16.65], [-7.185, -2.449, 16.652], [-2.989, 4.817, 16.647], [-1.156, 2.546, 16.652], [-3.249, -1.086, 16.644], [-5.082, 1.184, 16.647], [-2.611, 7.03, 17.004], [-2.873, 1.127, 17.003], [-6.544, 5.667, 17.002], [-4.711, 3.398, 17.001], [-6.802, -0.233, 16.999], [-8.638, 2.035, 16.999], [-8.27, 4.236, 17.31], [-0.67, 1.058, 17.311], [-4.337, 5.599, 17.309], [-2.504, 3.329, 17.31], [-4.596, -0.303, 17.31], [-6.432, 1.965, 17.31], [-1.253, 6.255, 18.628], [-1.515, 0.354, 18.63], [-5.182, 4.895, 18.631], [-3.348, 2.622, 18.63], [-5.444, -1.007, 18.629], [-7.281, 1.261, 18.627], [-3.239, -1.072, 18.958], [-5.077, 1.196, 18.959], [-7.168, -2.431, 18.96], [-6.909, 3.468, 18.954], [-1.139, 2.558, 18.958], [-2.977, 4.826, 18.957], [-2.601, 7.04, 19.296], [-2.86, 1.137, 19.301], [-6.527, 5.679, 19.297], [-4.693, 3.409, 19.297], [-6.79, -0.224, 19.298], [-8.627, 2.045, 19.295], [-3.451, 6.338, 20.616], [-3.706, 0.43, 20.62], [-7.374, 4.974, 20.612], [-5.539, 2.701, 20.609], [-7.638, -0.929, 20.617], [-1.612, 4.064, 20.614], [-5.422, -0.991, 20.927], [-7.268, 1.271, 20.921], [-1.508, 0.366, 20.921], [-1.247, 6.268, 20.915], [-3.336, 2.635, 20.918], [-5.172, 4.907, 20.922], [-3.226, -1.056, 21.293], [-5.05, 1.212, 21.283], [-7.149, -2.419, 21.264], [-6.893, 3.484, 21.256], [-1.128, 2.572, 21.272], [-2.966, 4.846, 21.27]]}}, {"contact_face": "(10-11)", "contact_strains_percent": [-1.1, -2.5], "area_angstrom2": 68.5, "formula": "Al32B83Ga40N72V42", "electron_barrier_eV": 2.12, "hole_barrier_eV": 2.06, "interface_energy_J_per_m2": 2.23, "rough_electron_barrier_at_the_opposite_face_eV": 1.37, "k_mesh": [4, 4, 1], "largest_force_eV_per_angstrom": 0.083, "relaxation_settled": true, "thickest_mixed_layer_angstrom": 0.0, "contact_atoms": 125, "contact_atoms_over_3.6_angstrom_from_the_semiconductors": 90, "structure_from_the_learned_potential": {"lattice_angstrom": [[-1.573, 8.172, 0.0], [-7.864, -2.724, 0.0], [0.724, -0.996, 37.435]], "species": ["B", "B", "B", "B", "B", "B", "V", "V", "V", "V", "V", "V", "B", "B", "B", "B", "B", "B", "B", "B", "B", "B", "B", "V", "B", "V", "V", "V", "V", "V", "B", "B", "B", "B", "B", "N", "N", "N", "N", "N", "N", "N", "N", "Ga", "Ga", "Ga", "Ga", "Ga", "Ga", "Ga", "Ga", "N", "N", "N", "N", "N", "N", "N", "N", "Al", "Al", "Al", "Al", "Al", "Al", "Al", "Al", "N", "N", "N", "N", "N", "N", "N", "N", "Ga", "Ga", "Ga", "Ga", "Ga", "Ga", "Ga", "Ga", "N", "N", "N", "N", "N", "N", "N", "N", "Al", "Al", "Al", "Al", "Al", "Al", "Al", "Al", "N", "N", "N", "N", "N", "N", "N", "N", "Ga", "Ga", "Ga", "Ga", "Ga", "Ga", "Ga", "Ga", "N", "N", "N", "N", "N", "N", "N", "N", "Al", "Al", "Al", "Al", "Al", "Al", "Al", "Al", "N", "N", "N", "N", "N", "N", "N", "N", "Ga", "Ga", "Ga", "Ga", "Ga", "Ga", "Ga", "Ga", "N", "N", "N", "N", "N", "N", "N", "N", "Al", "Al", "Al", "Al", "Al", "Al", "Al", "Al", "N", "N", "N", "N", "N", "N", "N", "N", "Ga", "Ga", "Ga", "Ga", "Ga", "Ga", "Ga", "Ga", "B", "B", "B", "B", "B", "B", "V", "V", "V", "V", "V", "V", "B", "B", "B", "B", "B", "B", "B", "B", "B", "B", "B", "B", "V", "V", "V", "V", "V", "V", "B", "B", "B", "B", "B", "B", "B", "B", "B", "B", "B", "B", "V", "V", "V", "V", "V", "V", "B", "B", "B", "B", "B", "B", "B", "B", "B", "B", "B", "B", "V", "V", "V", "V", "V", "V", "B", "B", "B", "B", "B", "B", "B", "B", "B", "B", "B", "B", "V", "V", "V", "V", "V", "V", "B", "B", "B", "B", "B", "B"], "cartesian_positions_angstrom": [[-8.766, 2.128, -14.908], [-2.734, 7.132, -14.901], [-3.0, 1.238, -14.881], [-6.929, -0.157, -14.873], [-6.666, 5.745, -14.875], [-4.838, 3.498, -14.854], [-7.042, 3.557, -14.582], [-3.374, -0.99, -14.574], [-7.288, -2.345, -14.57], [-1.273, 2.659, -14.565], [-3.116, 4.924, -14.556], [-5.209, 1.279, -14.525], [-1.382, 6.344, -14.216], [-1.633, 0.466, -14.208], [-7.421, 1.319, -14.206], [-5.595, -0.957, -14.178], [-5.335, 4.986, -14.143], [-3.506, 2.724, -14.135], [-6.57, 2.041, -12.943], [-4.741, -0.24, -12.929], [-8.411, 4.308, -12.834], [-0.811, 1.179, -12.795], [-4.51, 5.73, -12.773], [-2.768, 7.1, -12.764], [-2.68, 3.443, -12.757], [-8.779, 2.09, -12.744], [-3.019, 1.154, -12.732], [-6.925, -0.193, -12.607], [-4.93, 3.446, -12.606], [-6.694, 5.68, -12.556], [-3.436, -0.866, -12.089], [-7.202, 3.318, -12.021], [-3.188, 4.951, -12.013], [-7.445, -2.468, -11.98], [-1.404, 2.607, -11.958], [-3.142, -0.106, -10.713], [-7.817, 2.793, -10.64], [-4.727, 2.763, -10.609], [-6.385, 0.012, -10.569], [-3.101, 5.38, -10.519], [-9.414, 5.446, -10.498], [-6.354, 5.496, -10.466], [-1.537, 2.675, -10.425], [-6.268, 1.806, -9.94], [-3.196, 1.847, -9.899], [-4.817, -0.872, -9.882], [-3.145, 7.242, -9.856], [-4.777, 4.558, -9.853], [-1.521, 4.522, -9.835], [-7.859, 4.56, -9.781], [-7.839, -0.92, -9.755], [-3.154, 1.799, -7.958], [-6.293, 1.821, -7.948], [-3.147, 7.26, -7.937], [-4.724, -0.884, -7.923], [-1.548, 4.542, -7.912], [-4.718, 4.546, -7.908], [-7.87, 4.529, -7.86], [-7.86, -0.923, -7.84], [-4.729, 2.722, -7.334], [-6.289, 5.464, -7.315], [-3.144, 5.44, -7.318], [-3.156, -0.002, -7.323], [-1.579, 2.715, -7.313], [-6.287, 0.018, -7.304], [-7.844, 2.715, -7.295], [-1.574, 8.161, -7.278], [-6.29, 0.006, -5.428], [-7.86, 2.72, -5.424], [-3.144, 0.001, -5.445], [-4.718, 2.722, -5.451], [-6.29, 5.454, -5.436], [-0.007, -0.006, -5.414], [-1.584, 2.725, -5.439], [-3.143, 5.45, -5.443], [-7.867, -0.904, -4.752], [-1.574, 4.54, -4.75], [-4.718, -0.905, -4.75], [-6.286, 1.818, -4.745], [-7.86, 4.54, -4.748], [-3.152, 7.261, -4.745], [-3.15, 1.816, -4.752], [-4.718, 4.539, -4.758], [-7.864, -0.908, -2.798], [-1.573, 4.54, -2.798], [-4.718, -0.908, -2.798], [-6.291, 1.816, -2.798], [-7.864, 4.54, -2.798], [-3.145, 7.264, -2.798], [-3.145, 1.816, -2.798], [-4.718, 4.54, -2.798], [-6.291, 0.0, -2.226], [-7.864, 2.724, -2.226], [-3.145, 0.0, -2.226], [-4.718, 2.724, -2.226], [-6.291, 5.448, -2.226], [0.0, 0.0, -2.226], [-1.573, 2.724, -2.226], [-3.145, 5.448, -2.226], [-6.291, 0.0, -0.334], [-7.864, 2.724, -0.334], [-3.145, 0.0, -0.334], [-4.718, 2.724, -0.334], [-6.291, 5.448, -0.334], [0.0, 0.0, -0.334], [-1.573, 2.724, -0.334], [-3.145, 5.448, -0.334], [-7.864, -0.908, 0.334], [-1.573, 4.54, 0.334], [-4.718, -0.908, 0.334], [-6.291, 1.816, 0.334], [-7.864, 4.54, 0.334], [-3.145, 7.264, 0.334], [-3.145, 1.816, 0.334], [-4.718, 4.54, 0.334], [-7.864, -0.908, 2.3], [-1.573, 4.54, 2.3], [-4.718, -0.908, 2.3], [-6.291, 1.816, 2.3], [-7.864, 4.54, 2.3], [-3.145, 7.264, 2.3], [-3.145, 1.816, 2.3], [-4.718, 4.54, 2.3], [-6.291, 0.0, 2.872], [-7.864, 2.724, 2.872], [-3.145, 0.0, 2.872], [-4.718, 2.724, 2.872], [-6.291, 5.448, 2.872], [0.0, 0.0, 2.872], [-1.573, 2.724, 2.872], [-3.145, 5.448, 2.872], [-6.295, 0.003, 4.771], [-7.865, 2.727, 4.771], [-3.146, -0.003, 4.77], [-4.721, 2.722, 4.769], [-6.295, 5.448, 4.77], [0.001, 0.004, 4.77], [-1.57, 2.725, 4.77], [-3.143, 5.446, 4.77], [-7.863, -0.907, 5.434], [-1.569, 4.54, 5.43], [-4.723, -0.906, 5.423], [-6.296, 1.818, 5.43], [-7.867, 4.541, 5.433], [-3.14, 7.264, 5.422], [-3.143, 1.816, 5.416], [-4.72, 4.54, 5.417], [-3.138, 1.814, 7.381], [-4.718, 4.538, 7.383], [-3.135, 7.261, 7.392], [-4.724, -0.908, 7.394], [-6.299, 1.819, 7.405], [-7.87, 4.542, 7.41], [-1.564, 4.539, 7.407], [-7.862, -0.906, 7.413], [-3.141, -0.005, 7.928], [-4.712, 2.719, 7.933], [-6.289, 5.446, 7.948], [-3.146, 5.443, 7.94], [-6.29, 0.006, 7.971], [-1.575, 2.722, 7.962], [-0.003, 0.006, 7.977], [-7.864, 2.733, 7.982], [-3.134, -0.019, 9.817], [-4.696, 2.704, 9.825], [-6.282, 5.436, 9.852], [-3.151, 5.434, 9.842], [-6.29, 0.017, 9.894], [-1.586, 2.722, 9.879], [-0.015, 0.018, 9.906], [-7.875, 2.75, 9.916], [-4.703, -0.91, 10.533], [-4.722, 4.506, 10.514], [-3.159, 1.772, 10.526], [-3.171, 7.237, 10.532], [-6.271, 1.866, 10.572], [-1.6, 4.538, 10.556], [-7.876, -0.876, 10.579], [-7.863, 4.598, 10.586], [-3.563, 1.081, 12.668], [-5.395, 3.332, 12.676], [-7.241, 5.587, 12.695], [-3.318, 6.968, 12.689], [-7.509, -0.319, 12.714], [-1.484, 4.681, 12.712], [-7.842, -2.496, 13.124], [-1.822, 2.5, 13.132], [-7.569, 3.408, 13.138], [-3.659, 4.769, 13.153], [-5.743, 1.149, 13.176], [-3.922, -1.123, 13.179], [-5.853, 4.854, 13.219], [-6.109, -1.052, 13.218], [-7.947, 1.21, 13.235], [-1.929, 6.205, 13.239], [-4.03, 2.581, 13.253], [-2.199, 0.306, 13.252], [-1.372, 0.984, 14.66], [-8.972, 4.16, 14.659], [-5.05, 5.517, 14.664], [-3.211, 3.252, 14.666], [-7.14, 1.887, 14.668], [-5.311, -0.386, 14.67], [-3.316, 6.954, 15.005], [-1.481, 4.679, 15.007], [-3.578, 1.052, 15.011], [-5.414, 3.32, 15.017], [-7.512, -0.318, 15.015], [-7.25, 5.585, 15.018], [-7.881, -2.517, 15.326], [-1.854, 2.477, 15.328], [-7.619, 3.385, 15.329], [-3.691, 4.748, 15.332], [-3.953, -1.157, 15.338], [-5.786, 1.113, 15.339], [-4.934, 1.82, 16.647], [-3.099, -0.449, 16.645], [-1.003, 3.182, 16.643], [-2.837, 5.454, 16.642], [-7.033, -1.813, 16.644], [-6.77, 4.09, 16.645], [-1.381, 0.973, 16.981], [-8.983, 4.15, 16.98], [-5.313, -0.39, 16.985], [-7.149, 1.879, 16.983], [-5.05, 5.514, 16.984], [-3.215, 3.244, 16.982], [-3.589, 1.036, 17.308], [-3.328, 6.938, 17.307], [-7.523, -0.327, 17.308], [-1.494, 4.668, 17.307], [-7.26, 5.576, 17.307], [-5.425, 3.306, 17.306], [-2.739, 1.742, 18.619], [-2.477, 7.645, 18.614], [-6.67, 0.38, 18.617], [-8.505, 2.651, 18.614], [-6.409, 6.282, 18.618], [-4.574, 4.012, 18.618], [-7.045, -1.827, 18.947], [-6.783, 4.075, 18.945], [-3.114, -0.464, 18.948], [-4.948, 1.804, 18.947], [-2.851, 5.438, 18.946], [-1.017, 3.167, 18.947], [-1.393, 0.96, 19.278], [-8.993, 4.138, 19.275], [-5.323, -0.402, 19.28], [-7.157, 1.867, 19.276], [-5.063, 5.5, 19.278], [-3.229, 3.229, 19.278], [-0.545, 1.662, 20.597], [-8.144, 4.841, 20.594], [-4.476, 0.302, 20.6], [-6.305, 2.57, 20.592], [-4.215, 6.206, 20.592], [-2.384, 3.932, 20.594], [-6.418, 6.268, 20.904], [-4.585, 3.999, 20.908], [-2.491, 7.631, 20.902], [-2.756, 1.729, 20.914], [-8.518, 2.634, 20.898], [-6.68, 0.364, 20.902], [-7.056, -1.841, 21.247], [-6.791, 4.06, 21.242], [-3.13, -0.477, 21.252], [-4.957, 1.791, 21.259], [-2.867, 5.422, 21.239], [-1.037, 3.151, 21.239]]}, "structure_relaxed_in_r2scan": {"lattice_angstrom": [[-1.573, 8.172, 0.0], [-7.864, -2.724, 0.0], [0.682, -0.967, 37.51]], "species": ["B", "B", "B", "B", "B", "B", "V", "V", "V", "V", "V", "V", "B", "B", "B", "B", "B", "B", "B", "B", "B", "B", "B", "V", "B", "V", "V", "V", "V", "V", "B", "B", "B", "B", "B", "N", "N", "N", "N", "N", "N", "N", "N", "Ga", "Ga", "Ga", "Ga", "Ga", "Ga", "Ga", "Ga", "N", "N", "N", "N", "N", "N", "N", "N", "Al", "Al", "Al", "Al", "Al", "Al", "Al", "Al", "N", "N", "N", "N", "N", "N", "N", "N", "Ga", "Ga", "Ga", "Ga", "Ga", "Ga", "Ga", "Ga", "N", "N", "N", "N", "N", "N", "N", "N", "Al", "Al", "Al", "Al", "Al", "Al", "Al", "Al", "N", "N", "N", "N", "N", "N", "N", "N", "Ga", "Ga", "Ga", "Ga", "Ga", "Ga", "Ga", "Ga", "N", "N", "N", "N", "N", "N", "N", "N", "Al", "Al", "Al", "Al", "Al", "Al", "Al", "Al", "N", "N", "N", "N", "N", "N", "N", "N", "Ga", "Ga", "Ga", "Ga", "Ga", "Ga", "Ga", "Ga", "N", "N", "N", "N", "N", "N", "N", "N", "Al", "Al", "Al", "Al", "Al", "Al", "Al", "Al", "N", "N", "N", "N", "N", "N", "N", "N", "Ga", "Ga", "Ga", "Ga", "Ga", "Ga", "Ga", "Ga", "B", "B", "B", "B", "B", "B", "V", "V", "V", "V", "V", "V", "B", "B", "B", "B", "B", "B", "B", "B", "B", "B", "B", "B", "V", "V", "V", "V", "V", "V", "B", "B", "B", "B", "B", "B", "B", "B", "B", "B", "B", "B", "V", "V", "V", "V", "V", "V", "B", "B", "B", "B", "B", "B", "B", "B", "B", "B", "B", "B", "V", "V", "V", "V", "V", "V", "B", "B", "B", "B", "B", "B", "B", "B", "B", "B", "B", "B", "V", "V", "V", "V", "V", "V", "B", "B", "B", "B", "B", "B"], "cartesian_positions_angstrom": [[-8.755, 2.119, -14.951], [-2.715, 7.126, -14.968], [-2.985, 1.229, -14.934], [-6.924, -0.168, -14.907], [-6.651, 5.737, -14.914], [-4.82, 3.491, -14.896], [-7.026, 3.551, -14.637], [-3.363, -1.004, -14.643], [-7.273, -2.358, -14.628], [-1.266, 2.646, -14.631], [-3.108, 4.911, -14.632], [-5.197, 1.275, -14.524], [-1.374, 6.331, -14.25], [-1.619, 0.45, -14.253], [-7.422, 1.306, -14.225], [-5.586, -0.97, -14.204], [-5.312, 4.981, -14.176], [-3.488, 2.718, -14.161], [-6.58, 2.049, -12.961], [-4.708, -0.28, -12.958], [-8.411, 4.296, -12.851], [-0.812, 1.168, -12.818], [-4.499, 5.706, -12.778], [-2.763, 7.084, -12.834], [-2.681, 3.435, -12.76], [-8.801, 2.078, -12.779], [-2.984, 1.14, -12.785], [-6.923, -0.211, -12.626], [-4.918, 3.427, -12.624], [-6.685, 5.656, -12.581], [-3.389, -0.856, -12.103], [-7.224, 3.301, -12.019], [-3.14, 4.99, -12.013], [-7.473, -2.498, -11.975], [-1.405, 2.613, -11.959], [-3.155, -0.105, -10.679], [-7.808, 2.809, -10.609], [-4.738, 2.77, -10.577], [-6.384, 0.022, -10.555], [-3.106, 5.37, -10.489], [-9.403, 5.455, -10.471], [-6.361, 5.5, -10.436], [-1.526, 2.682, -10.413], [-6.273, 1.813, -9.931], [-3.189, 1.838, -9.93], [-4.82, -0.869, -9.886], [-3.137, 7.239, -9.881], [-4.782, 4.568, -9.86], [-1.506, 4.529, -9.848], [-7.857, 4.564, -9.769], [-7.835, -0.916, -9.758], [-3.154, 1.803, -7.944], [-6.295, 1.82, -7.92], [-3.147, 7.261, -7.927], [-4.727, -0.885, -7.897], [-1.548, 4.544, -7.897], [-4.722, 4.546, -7.886], [-7.87, 4.531, -7.833], [-7.858, -0.92, -7.826], [-4.725, 2.723, -7.342], [-6.289, 5.465, -7.314], [-3.144, 5.442, -7.33], [-3.154, 0.001, -7.333], [-1.582, 2.717, -7.324], [-6.287, 0.017, -7.302], [-7.846, 2.716, -7.294], [-1.579, 8.162, -7.284], [-6.29, 0.005, -5.413], [-7.86, 2.719, -5.409], [-3.142, 0.001, -5.437], [-4.716, 2.722, -5.439], [-6.29, 5.454, -5.42], [-0.007, -0.005, -5.404], [-1.583, 2.725, -5.431], [-3.142, 5.449, -5.436], [-7.868, -0.905, -4.76], [-1.574, 4.539, -4.757], [-4.716, -0.904, -4.758], [-6.284, 1.818, -4.752], [-7.861, 4.54, -4.756], [-3.152, 7.26, -4.753], [-3.149, 1.815, -4.76], [-4.716, 4.539, -4.766], [-7.864, -0.908, -2.798], [-1.573, 4.54, -2.798], [-4.718, -0.908, -2.798], [-6.291, 1.816, -2.798], [-7.864, 4.54, -2.798], [-3.145, 7.264, -2.798], [-3.145, 1.816, -2.798], [-4.718, 4.54, -2.798], [-6.291, 0.0, -2.226], [-7.864, 2.724, -2.226], [-3.145, 0.0, -2.226], [-4.718, 2.724, -2.226], [-6.291, 5.448, -2.226], [0.0, 0.0, -2.226], [-1.573, 2.724, -2.226], [-3.145, 5.448, -2.226], [-6.291, 0.0, -0.334], [-7.864, 2.724, -0.334], [-3.145, 0.0, -0.334], [-4.718, 2.724, -0.334], [-6.291, 5.448, -0.334], [0.0, 0.0, -0.334], [-1.573, 2.724, -0.334], [-3.145, 5.448, -0.334], [-7.864, -0.908, 0.334], [-1.573, 4.54, 0.334], [-4.718, -0.908, 0.334], [-6.291, 1.816, 0.334], [-7.864, 4.54, 0.334], [-3.145, 7.264, 0.334], [-3.145, 1.816, 0.334], [-4.718, 4.54, 0.334], [-7.864, -0.908, 2.3], [-1.573, 4.54, 2.3], [-4.718, -0.908, 2.3], [-6.291, 1.816, 2.3], [-7.864, 4.54, 2.3], [-3.145, 7.264, 2.3], [-3.145, 1.816, 2.3], [-4.718, 4.54, 2.3], [-6.291, 0.0, 2.872], [-7.864, 2.724, 2.872], [-3.145, 0.0, 2.872], [-4.718, 2.724, 2.872], [-6.291, 5.448, 2.872], [0.0, 0.0, 2.872], [-1.573, 2.724, 2.872], [-3.145, 5.448, 2.872], [-6.286, -0.004, 4.762], [-7.856, 2.722, 4.763], [-3.138, -0.007, 4.76], [-4.714, 2.717, 4.759], [-6.288, 5.442, 4.76], [0.01, -0.002, 4.762], [-1.562, 2.721, 4.762], [-3.136, 5.442, 4.761], [-7.855, -0.913, 5.437], [-1.561, 4.536, 5.433], [-4.714, -0.914, 5.426], [-6.287, 1.81, 5.434], [-7.858, 4.535, 5.439], [-3.134, 7.26, 5.425], [-3.137, 1.812, 5.421], [-4.712, 4.535, 5.421], [-3.129, 1.807, 7.371], [-4.705, 4.528, 7.371], [-3.124, 7.255, 7.38], [-4.706, -0.921, 7.378], [-6.282, 1.805, 7.393], [-7.854, 4.532, 7.401], [-1.552, 4.531, 7.393], [-7.85, -0.916, 7.399], [-3.132, -0.013, 7.941], [-4.702, 2.711, 7.952], [-6.271, 5.436, 7.968], [-3.135, 5.434, 7.947], [-6.269, -0.012, 7.981], [-1.564, 2.714, 7.966], [0.012, -0.006, 7.984], [-7.845, 2.718, 7.992], [-3.123, -0.024, 9.812], [-4.687, 2.696, 9.826], [-6.254, 5.418, 9.849], [-3.139, 5.428, 9.83], [-6.258, -0.023, 9.871], [-1.576, 2.714, 9.866], [0.001, 0.002, 9.896], [-7.847, 2.722, 9.902], [-4.68, -0.931, 10.597], [-4.699, 4.493, 10.555], [-3.151, 1.764, 10.523], [-3.166, 7.229, 10.524], [-6.253, 1.816, 10.606], [-1.589, 4.534, 10.544], [-7.857, -0.884, 10.556], [-7.838, 4.57, 10.578], [-3.596, 1.099, 12.654], [-5.424, 3.36, 12.666], [-7.267, 5.605, 12.679], [-3.339, 6.99, 12.685], [-7.531, -0.293, 12.69], [-1.505, 4.71, 12.703], [-7.867, -2.468, 13.159], [-1.854, 2.524, 13.159], [-7.598, 3.443, 13.17], [-3.701, 4.788, 13.167], [-5.776, 1.18, 13.172], [-3.96, -1.105, 13.17], [-5.893, 4.871, 13.242], [-6.144, -1.034, 13.213], [-7.98, 1.234, 13.216], [-1.964, 6.223, 13.234], [-4.068, 2.598, 13.254], [-2.238, 0.322, 13.245], [-1.405, 0.998, 14.666], [-9.004, 4.172, 14.67], [-5.082, 5.535, 14.681], [-3.242, 3.268, 14.675], [-7.175, 1.897, 14.675], [-5.346, -0.373, 14.677], [-3.346, 6.971, 15.006], [-1.509, 4.693, 15.014], [-3.613, 1.069, 15.013], [-5.453, 3.335, 15.034], [-7.542, -0.307, 15.016], [-7.284, 5.597, 15.03], [-7.91, -2.502, 15.332], [-1.882, 2.494, 15.33], [-7.648, 3.397, 15.337], [-3.718, 4.765, 15.331], [-3.981, -1.137, 15.334], [-5.814, 1.13, 15.335], [-4.963, 1.836, 16.653], [-3.128, -0.433, 16.652], [-1.027, 3.2, 16.647], [-2.863, 5.47, 16.649], [-7.058, -1.795, 16.651], [-6.797, 4.106, 16.654], [-1.407, 0.984, 16.994], [-9.012, 4.162, 16.997], [-5.338, -0.376, 17.011], [-7.177, 1.891, 17.008], [-5.072, 5.528, 17.007], [-3.237, 3.258, 17.003], [-3.613, 1.055, 17.312], [-3.352, 6.957, 17.312], [-7.544, -0.308, 17.313], [-1.515, 4.686, 17.312], [-7.282, 5.594, 17.314], [-5.446, 3.325, 17.311], [-2.766, 1.758, 18.63], [-2.502, 7.663, 18.627], [-6.697, 0.396, 18.632], [-8.531, 2.667, 18.629], [-6.436, 6.301, 18.633], [-4.602, 4.028, 18.633], [-7.072, -1.807, 18.959], [-6.807, 4.096, 18.96], [-3.134, -0.444, 18.962], [-4.972, 1.823, 18.961], [-2.876, 5.455, 18.956], [-1.044, 3.181, 18.96], [-1.42, 0.974, 19.299], [-9.02, 4.154, 19.296], [-5.351, -0.387, 19.304], [-7.182, 1.883, 19.298], [-5.091, 5.514, 19.301], [-3.256, 3.244, 19.298], [-0.573, 1.679, 20.618], [-8.172, 4.858, 20.617], [-4.505, 0.321, 20.622], [-6.333, 2.585, 20.618], [-4.244, 6.221, 20.611], [-2.41, 3.949, 20.612], [-6.448, 6.288, 20.922], [-4.612, 4.016, 20.925], [-2.515, 7.653, 20.922], [-2.789, 1.742, 20.927], [-8.536, 2.656, 20.917], [-6.703, 0.385, 20.921], [-7.082, -1.822, 21.275], [-6.817, 4.077, 21.272], [-3.161, -0.462, 21.284], [-4.985, 1.807, 21.294], [-2.891, 5.438, 21.257], [-1.062, 3.169, 21.264]]}}], "notes_on_the_results": {"notes": ["the search could add or remove atoms at the chemical potentials given, as if from a reservoir, and the interface energy includes what that gained; had the two crystals been their only source, with pure elements left over or the alloy's proportions shifted, the same cells would give 2.30 J/m², or less if those elements reacted in turn"]}, "run_times": ["structure search with the learned potential PET-MAD, 7 runs (93 to 269 atoms): 552 to 1,149 s each on 16 vCPUs (AMD EPYC, Intel Xeon).", "r²SCAN relaxation in our DFT code, 2 runs (269 atoms): 452 to 605 s each on 16 vCPUs (Intel Xeon).", "r²SCAN single point in our DFT code (269 atoms): 2,228 s on 16 vCPUs (AMD EPYC).", "r²SCAN single point in our DFT code (269 atoms): 396 s on 16 vCPUs (Intel Xeon)."]}